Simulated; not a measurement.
{"step": "Mo((CH3)3CN)2(N(CH3)2)2* → Mo((CH3)3CN)2(CH3NCH2)(N(CH3)2)* + H*", "face": "tetragonal MoSi₂(112)", "about": "Part of a network of reactions for the thermal atomic layer deposition of MoSi2 on itself. The slab was cut from the crystal at rev-vdW-DF2's lattice (a = 3.215, c = 7.867 Å), and is 8.3 Å thick, with its lowest 57% of atoms held and Si outermost. In rev-vdW-DF2 it had the lowest surface energy of 19 endings of 9 low-index faces that aren't polar, each in its smallest cell, at chemical potentials midway between those of the film's equilibria with its two neighbouring solids. In rev-vdW-DF2's tests of this slab with Cl, CO and an adatom, a finer k-mesh than the energies' moved an energy of adsorption by up to 0.02 eV (1.8%), a wider cell (where the site was the same) by 0.03 eV (2.3%), and more held layers by 0.09 eV (7.4%), where the percentages are of those energies' mean size. Its outer atoms shift off their symmetric places, in patterns that lie within 0.02 eV a cell of one another. The film is taken to be this form of the crystal, though it may grow in another, or be amorphous.", "method": "Plane-wave PAW DFT in our DFT code. rev-vdW-DF2 made the structures and vibrations, from starts that learned potentials proposed, and r²SCAN+rVV10, optB88-vdW and RPBE are single points on those structures. optB88-vdW is close kin to rev-vdW-DF2, so their agreement shows little, and RPBE has no dispersion, so it binds large fragments too weakly. A star marks what is adsorbed. Each fragment is alone in its cell on a clean face, where a film that grows is crowded and rough. Energies are electronic, with no zero-point energy unless they say so. The slab is Mo32Si80, with its lowest 64 atoms held, in a cell of 1.65 nm² by 27.5 Å, with a dipole correction. Its k-mesh is 2×2 shifted for structures and 2×2 shifted for energies, which are extrapolated from a Gaussian smearing of 0.2 eV. Each energy had a search for lower electronic states. rev-vdW-DF2's also tested for a magnet, and the other methods have spin only where it found one. Wavenumbers are with the slab held still, so by the reduced mass the stretch of a bond to one of its atoms is too low, by up to about half where that atom is much the lighter. Reactants and products are each at their lowest found, and apart, from runs that aren't among those timed here. For a metal complex that any cycle doses, a whole silane, H2, O2, O3 and N2O, that is only among the forms in which it lands from the gas. Free molecules and solids were relaxed in rev-vdW-DF2 too, in cells and meshes of their own, and each method has one cutoff for them and the slab. Atoms count as bonded within 1.22 times the sum of their covalent radii plus 0.1 Å, and hollows of different stacking aren't told apart.", "search": "The learned potential PET-MAD began 18 scans and 40 guesses with the bonds half made, and refined the lowest, which it also tried at 24 other places. Another learned potential climbed from 32 copies of the lowest tops. A second search began from a low pose of Mo((CH3)3CN)2(N(CH3)2)2* that DFT had relaxed, and DFT also tried pulling that apart. DFT tried 3 of the lowest paths, and a lower one may exist. Moves between sites and conformers are taken to be faster than the step. One calculator jumped between all these structures, which is the likely cause of any warning on its trajectory's energy.", "known_errors": ["Against 15 barriers of small molecules on Ru, Rh, Ir and NiAl, derived from measurements (three are those of functionals that match molecular beams, one of them RPBE), the mean absolute error was 0.41 eV (46% of the mean size) in rev-vdW-DF2, 0.50 (55%) in r²SCAN+rVV10, 0.35 (39%) in optB88-vdW and 0.16 (18%) in RPBE. On average rev-vdW-DF2 put the 7 from the gas 0.56 eV (77%) too low, the 5 splittings on the surface 0.29 eV (31%) too low and the 3 recombinations 0.28 eV (22%) too high. In rev-vdW-DF2, 29 differences between them of over 0.2 eV (0.87 on average) were 58% off, and 86% had the right sign. So rev-vdW-DF2 missed our pass mark (0.2 eV and 25%, with differences under 50% off and 85% right in sign). RPBE met it. Trends between faces are barely tested. No measured case had a halogen, a precursor or a large ligand, or was on Mo or a silicide.", "In all 26 whole reactions that were checked against tabulated enthalpies (of metal halides, carbonyls and RuO₄), all four methods put the way from the gaseous precursor to the film too far uphill, by a mean 1.6 to 1.9 eV a molecule (47% to 57% of the mean size). Their spread doesn't show this error, and how it's shared among the steps is unknown.", "A random 162 steps were searched again on PET-MAD alone, about three times as hard and from another seed. In rev-vdW-DF2 its top was over 0.1 eV lower (about 14% of a typical barrier) in 24, and that much higher in 11. Only 10 of the lower ones were converged saddles that lead to the products, and those were at most 0.5 eV lower.", "As a test of the program alone, VASP made r²SCAN+rVV10 single points on the same structures for 1099 steps of smaller fragments without spin. Its barriers differed from our DFT code's by a mean 0.004 eV (0.6% of their mean size), and by at most 0.03."], "outcome": "The top is a saddle that was converged on DFT's forces, with a negative curvature along its mode. DFT relaxations from its two sides gave the structures before and after it. Those could stop at 0.05 eV/Å, so either may be a shelf and no true minimum.", "top_above_the_reactants_eV": {"rev-vdW-DF2": 1.36, "r²SCAN+rVV10": 1.47, "optB88-vdW": 1.39, "RPBE": 2.11, "range": "0.75 eV, 47% of their mean size (0.11 eV without RPBE)"}, "top_above_the_free_molecule_eV": {"rev-vdW-DF2": -1.72, "r²SCAN+rVV10": -1.99, "optB88-vdW": -1.86, "RPBE": 2.05, "range": "4.04 eV, 212% of their mean size (0.27 eV without RPBE)", "signs": "differ, but only by RPBE's"}, "reaction_energy_eV": {"rev-vdW-DF2": 0.04, "r²SCAN+rVV10": -0.03, "optB88-vdW": 0.07, "RPBE": -0.18, "range": "0.25 eV, of values near zero (0.10 eV without RPBE)", "signs": "differ, but only by RPBE's"}, "rates": {"about": "By transition-state theory, at kT/h over the highest in free energy of the top and the two sides, with no tunnelling, diffusion or count of equivalent paths. Where two fragments meet, a constant is per site, and is to be multiplied by both coverages. The adsorbate's atoms vibrate harmonically on a rigid slab, with imaginary modes and those under 50 cm⁻¹ raised to that, which understates the entropy of what is loosely bound.", "°C": [200, 300, 400], "forward": {"rev-vdW-DF2_zero_point_change_to_the_top_eV": -0.1, "rev-vdW-DF2_prefactor_over_the_top_at_300_°C_per_s": "2.1e+11", "log10_rate_constant_per_s": {"rev-vdW-DF2": [-2.2, 0.2, 1.8], "r²SCAN+rVV10": [-3.3, -0.8, 1.0], "optB88-vdW": [-2.4, 0.0, 1.7], "RPBE": [-10.1, -6.4, -3.7], "range": [7.9, 6.6, 5.5], "range_without_RPBE": [1.1, 1.0, 0.8]}}, "backward": {"rev-vdW-DF2_zero_point_change_to_the_top_eV": -0.01, "rev-vdW-DF2_prefactor_over_the_top_at_300_°C_per_s": "2.1e+11", "log10_rate_constant_per_s": {"rev-vdW-DF2": [-2.7, -0.2, 1.5], "r²SCAN+rVV10": [-4.6, -1.9, 0.1], "optB88-vdW": [-2.6, -0.2, 1.5], "RPBE": [-13.0, -8.7, -5.8], "range": [10.4, 8.5, 7.3], "range_without_RPBE": [2.0, 1.7, 1.4]}}, "from_the_gas": {"about": "Of an ideal gas that is trapped at every collision, and then either leaves or takes this step, on 15 sites a nm².", "collisions_per_site_and_s_at_10_Pa": [4500.0, 4100.0, 3700.0], "log10_chance_per_collision": {"rev-vdW-DF2": [0.0, 0.0, 0.0], "r²SCAN+rVV10": [0.0, 0.0, 0.0], "optB88-vdW": [0.0, 0.0, 0.0], "RPBE": [-33.7, -29.9, -27.1], "range": [33.7, 29.9, 27.1], "range_without_RPBE": [0.0, 0.0, 0.0]}}}, "in_rev-vdW-DF2": {"apart": {"Mo((CH3)3CN)2(N(CH3)2)2*": "Mo to 1 Mo and 2 Si; N to 1 Si (×2)", "Mo((CH3)3CN)2(CH3NCH2)(N(CH3)2)*": "Mo to 1 Mo and 2 Si; C to 1 Si; N to 1 Si (×2)", "H*": "H to 1 Si"}, "along_the_path": {"before": {"eV_against_the_top_on_the_structures_mesh": -0.96, "parting_C39–H42_Å": 1.11, "bonded": "Mo to 1 Mo and 3 Si; N to 1 Si (×3)"}, "top": {"eV_against_the_top_on_the_structures_mesh": 0.0, "parting_C39–H42_Å": 1.62, "bonded": "Mo to 1 Mo and 3 Si; N to 1 Si (×3); H to 1 Si"}, "after": {"eV_against_the_top_on_the_structures_mesh": -0.16, "parting_C39–H42_Å": 2.34, "bonded": "Mo to 1 Mo and 3 Si; N to 1 Si (×3); H to 2 Si"}}, "at_the_top": {"bonds_to_the_slab_Å": {"Mo1–Mo(s)": [2.51], "Mo1–Si(s)": [2.75, 2.77, 3.01], "N15–Si(s)": [1.8], "N29–Si(s)": [1.78], "N34–Si(s)": [1.91], "H42–Si(s)": [1.66]}, "own_bonds_Å": {"C2–C6": 1.53, "C6–C7": 1.55, "C6–C11": 1.55, "Mo1–N15": 1.99, "C6–N15": 1.5, "C16–C20": 1.54, "C20–C21": 1.55, "C20–C25": 1.54, "Mo1–N29": 2.01, "C20–N29": 1.5, "Mo1–N34": 2.27, "C30–N34": 1.47, "N34–C35": 1.47, "Mo1–N43": 2.2, "C39–N43": 1.32, "N43–C44": 1.47}, "bader_charge_e": -2.06, "bader_charges_e": {"Mo1": 1.41, "C2": 0.03, "C6": 0.34, "C7": 0.01, "C11": 0.01, "N15": -1.44, "C16": 0.02, "C20": 0.34, "C21": 0.0, "C25": 0.02, "N29": -1.46, "C30": 0.3, "N34": -1.33, "C35": 0.31, "C39": 0.52, "N43": -1.15, "C44": 0.31}, "work_function_eV": {"clean": 4.59, "with_it": 3.4}, "d_band_centre_of_the_bonded_atoms_when_clean_eV": -0.28, "largest_move_of_a_slab_atom_Å": 0.81, "wavenumbers_cm-1": "656i 64 67 73 79 91 96 119 121 134 168 171 185 190 201 211 216 219 221 228 239 241 245 262 266 276 278 283 296 309 319 333 343 350 362 372 381 383 414 421 456 490 505 509 532 541 558 596 607 636 768 773 884 885 895 897 906 909 918 920 924 939 943 1008 1008 1010 1011 1018 1071 1073 1080 1100 1125 1130 1146 1151 1170 1175 1198 1199 1205 1206 1240 1337 1338 1341 1342 1369 1372 1385 1389 1396 1405 1410 1414 1417 1420 1422 1424 1428 1430 1433 1437 1439 1440 1452 1453 1460 1462 1473 1477 1511 2874 2907 2919 2934 2935 2939 2943 2945 2951 2956 2962 2977 2984 2994 2995 3002 3005 3007 3011 3018 3020 3035 3057 3062 3071 3076 3077 3091 3195", "structure_Å": "Mo1 0.00 0.00 1.55; C2 -0.91 -1.97 4.40; H3 -1.23 -2.61 5.24; H4 -1.36 -0.98 4.53; H5 0.18 -1.86 4.44; C6 -1.36 -2.60 3.07; C7 -2.90 -2.81 3.12; H8 -3.43 -1.95 3.52; H9 -3.29 -3.04 2.12; H10 -3.11 -3.67 3.77; C11 -0.77 -4.02 2.92; H12 -1.02 -4.44 1.93; H13 -1.20 -4.68 3.68; H14 0.32 -4.06 3.04; N15 -0.92 -1.72 1.94; C16 0.80 3.94 3.12; H17 1.19 4.49 2.26; H18 -0.30 3.99 3.10; H19 1.13 4.46 4.03; C20 1.35 2.50 3.15; C21 2.88 2.66 3.28; H22 3.34 3.00 2.34; H23 3.38 1.73 3.61; H24 3.09 3.42 4.05; C25 0.84 1.74 4.39; H26 1.13 2.28 5.30; H27 -0.25 1.64 4.39; H28 1.28 0.73 4.43; N29 0.94 1.73 1.92; C30 -3.11 0.25 2.36; H31 -4.05 0.84 2.31; H32 -2.87 0.09 3.43; H33 -3.28 -0.70 1.86; N34 -2.03 1.00 1.71; C35 -2.04 2.35 2.29; H36 -3.03 2.82 2.15; H37 -1.84 2.29 3.37; H38 -1.29 2.98 1.80; C39 3.05 -0.24 1.95; H40 4.00 -0.70 2.24; H41 3.00 0.84 1.94; H42 3.38 -0.14 0.37; N43 1.92 -0.91 2.12; C44 2.12 -2.29 2.58; H45 1.41 -2.96 2.09; H46 1.98 -2.35 3.67; H47 3.14 -2.64 2.33; Mo(s) 0.15 -0.01 -0.96; Si(s) -2.26 0.95 -0.19; Si(s) 1.33 2.00 0.21; Si(s) -1.18 -2.11 0.20; Si(s) 4.32 0.93 -0.49"}}, "notes": ["Whatever has over nine atoms other than H is in a wider cell than the rest. Each energy is taken against its own cell's clean slab."], "notes_on_the_results": {"doubts": ["The top moves an atom of the slab by 0.81 Å, so it doesn't simply lie on the face as that was cut."]}, "run_times": ["a search for a fragment's poses with the learned potential PET-MAD (159 atoms): 3,012 s on 16 vCPUs (AMD EPYC).", "a search for a step's saddles with the learned potential PET-MAD, 2 runs (159 atoms): 1,682 to 2,425 s each on 16 vCPUs (AMD EPYC).", "rev-vdW-DF2 search for a saddle and its ends in our DFT code, with the learned potential PET-MAD choosing the steps, 4 runs (159 atoms): 1,781 to 15,356 s each on 16 vCPUs (AMD EPYC).", "rev-vdW-DF2 relaxation of a slab in our DFT code (112 atoms): 64 s on 16 vCPUs (AMD EPYC).", "rev-vdW-DF2 single point on a slab in our DFT code, with a search for lower electronic states, 3 runs (112 to 159 atoms): 41 to 309 s each on 16 vCPUs (AMD EPYC).", "r²SCAN+rVV10 single point on a slab in our DFT code, with a search for lower electronic states, 2 runs (112 to 159 atoms): 120 to 129 s each on 16 vCPUs (AMD EPYC).", "optB88-vdW single point on a slab in our DFT code, with a search for lower electronic states, 2 runs (112 to 159 atoms): 40 to 69 s each on 16 vCPUs (AMD EPYC, Intel Xeon).", "RPBE single point on a slab in our DFT code, with a search for lower electronic states, 2 runs (112 to 159 atoms): 36 to 44 s each on 16 vCPUs (AMD EPYC).", "searches for saddles and their ends with a learned potential, and not DFT (159 atoms): 20 s on one shared H100.", "rev-vdW-DF2 force constants of an adsorbate by finite differences in our DFT code, 8 runs (159 atoms): 871 to 1,838 s each on 16 vCPUs (AMD EPYC, Intel Xeon)."]}